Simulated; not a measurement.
{"formula": "Lu2Ge2O7", "space_group": "P4_12_12", "property": "quasiparticle band gap", "method": {"name": "G₀W₀ from r²SCAN with the DFT code's correction for the incomplete basis and the self-energy's off-diagonal terms, without phonons or spin–orbit coupling, but for the values that name the coupling", "program": "The DFT code, with the basis correction and the off-diagonal terms from", "known_error": "In our tests on 3 compounds of Lu, G₀W₀ from r²SCAN with the basis correction and the self-energy's diagonal alone was 0.5 eV (8%) wider than the one measured band gap, of 5.79 eV. It lay from 0 to 0.12 eV below the 2 measured optical gaps, which excitons can lower, and differed from them by 4% in the median. Spin–orbit coupling was included in 2 of those tests. This record also has the off-diagonal terms, which usually narrow the gaps of Lu's oxides. With them and with spin–orbit coupling, in one compound of Lu, G₀W₀ from r²SCAN was 0.1 eV (1%) wider than the one measured band gap, of 5.79 eV."}, "notes": ["For the gap with spin–orbit coupling, each band edge is moved as the coupling moves it in r²SCAN.", "r²SCAN puts lutetium's filled 4f level too high, so the change that the coupling makes there may be far too large.", "Excitons absorb light below this gap: by some tens of meV in a covalent semiconductor, by up to several tenths of an eV in an oxide, and by 1 to 4 eV where molecular ions or separate groups, such as NO₂⁻ or VO₄³⁻, hold them.", "Coordinates of k are in the reciprocal axes of the conventional cell.", "The remaining notes are on the crystal's structure and ground state.", "A real form can lie above another if it is made at high pressure or temperature. DFT can also misrank two forms, as r²SCAN puts rutile above anatase, and hcp Co above bcc."], "caution": "Some of these results are doubtful; see the notes after them.", "structure": {"cell": {"a": 6.726, "c": 12.235}, "sites": [["Lu", "8b", 0.1271, 0.3559, 0.1143], ["Ge", "8b", 0.101, 0.1496, 0.6322], ["O", "4a", 0.8045, 0.8045, 0], ["O", "8b", 0.0362, 0.0783, 0.871], ["O", "8b", 0.0646, 0.6624, 0.1793], ["O", "8b", 0.1429, 0.3216, 0.2938]], "relaxed_in": "r²SCAN", "starting_structure": "a calculated one from the Materials Project"}, "values": {"band_gap_eV": 6.54, "gap_type": "direct, or nearly so", "valence_top_at": "Γ", "conduction_bottom_at": "Γ", "least_direct_gap_eV": 6.54, "numerical_error_eV": 0.25, "quasiparticle_weight_at_valence_top": 0.78, "quasiparticle_weight_at_conduction_bottom": 0.84, "gap_between_the_same_states_in_r²SCAN_eV": 4.41, "gap_between_the_same_states_with_bare_exchange_eV": 15.2, "band_gap_with_spin_orbit_eV": 6.42, "gap_type_with_spin_orbit": "direct", "least_direct_gap_with_spin_orbit_eV": 6.42}, "ground_state": {"method": "r²SCAN", "program": "dft", "energy_above_hull_meV_per_atom": 18, "band_gap_eV": 4.41, "magnetic_order": "none"}, "notes_on_the_results": {"notes": ["Other k-points, in another valley or along a flat band, lie so near an edge in energy that whether the gap is direct is too close to tell. Taken at face value, the valence band is 0.04 eV lower at a point near k = (0.3, 0, 0) than at Γ.", "On 8 k-points, with the screening and the empty bands cut off at 100 eV, G₀W₀'s gap is an unconverged 6.42 eV between the two states that form the edges with the basis correction, but before the bands mix. Extrapolating the mesh, from 4 and 8 points, changes that by 0.00 eV. The DFT code's own correction for the incomplete basis, taken from two further runs on that finer mesh, one without it and one with it and with the program's own choice of bands and screening cutoff, changes it by +0.36 eV. The self-energy's off-diagonal terms, which let the bands mix, are from one more run on that mesh, and change the gap by −0.23 eV. The numerical error is about ±0.25 eV, mostly from the basis. The basis's share of that error isn't measured for this crystal, but is taken as 40% of the correction, and at least 0.25 eV. That of the mixing isn't estimated, and is left out.", "Where r²SCAN mixes Lu's filled 4f levels into the valence top, the off-diagonal terms can undo part of that and raise the top, though no second code has checked by how much.", "The weights Z, the gaps between the same states and any remark on the bands' order are for the states before they mix.", "The compact f levels of Lu converge very slowly with the basis in GW, so where they form a band edge, the gap rests on the DFT code's correction for that basis, and may be off by a few tenths of an eV. Its accuracy isn't established for Lu, where the error may be larger.", "The quasiparticle equation is linearised, but for the off-diagonal terms' effect, which is the difference between its roots with and without them. The weights Z are from the runs without the basis correction.", "The DFT code gives the quasiparticle levels and their correction for the basis, and our own scripts extrapolate them in k-points and interpolate them onto a denser mesh of k-points.", "The remaining notes are on the crystal's structure and ground state.", "The crystal lies 18 meV per atom above another structure of this formula, one built by analogy with a form of Ho₂Ge₂O₇, in space group Fd-3m."]}, "run_times": {"this_property": ["G₀W₀@r²SCAN quasiparticle energies with their ground state, 2 runs (44 atoms, 1,497 bands, 100 eV screening cutoff): 71 s (4 k-points) and 3.7 min (8 k-points) on 16 vCPUs (AMD EPYC).", "r²SCAN single point with band energies (44 atoms, 16 k-points, bands at 1 k-point): 26 s on 4 vCPUs (AMD EPYC).", "G₀W₀@r²SCAN quasiparticle energies without the basis correction, with their ground state (44 atoms, 8 k-points, 1,497 bands, 100 eV screening cutoff): 2.8 min on 16 vCPUs (Intel Xeon).", "G₀W₀@r²SCAN quasiparticle energies with the basis correction, with their ground state (44 atoms, 8 k-points, 1,063 bands, 101 eV screening cutoff): 4.8 min on 16 vCPUs (Intel Xeon).", "G₀W₀@r²SCAN quasiparticle energies with the basis correction and off-diagonal terms, with their ground state (44 atoms, 8 k-points, 1,063 bands, 101 eV screening cutoff): 6.2 min on 16 vCPUs (Intel Xeon).", "r²SCAN+SOC single point with band energies (44 atoms, 16 k-points, with a search for the band edges over many further k-points): 61 s on 16 vCPUs (AMD EPYC).", "Together these used 5.3 vCPU-hours."]}}